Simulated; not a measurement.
{"formula": "LiInSe2", "space_group": "Pna2_1", "property": "large polarons", "method": {"name": "r²SCAN+rVV10, by Fröhlich's model and Feynman's solution of it, from the band masses, the Born charges and the vibrations at Γ, with the response to a field in r²SCAN", "program": "dft", "known_error": "In our tests on six simple semiconductors and halides, the electrons' coupling lay within 20% of the value that follows from measurements in five (listed by Devreese, arXiv:cond-mat/0004497) and was half of it in CuCl (whose measured phonon we took from memory), and holes, edges of d or f bands and compounds of Pb, Bi or Po weren't tested."}, "notes": ["Spin–orbit coupling is left out. Where an edge is made of the levels of In or Se, other than s levels, it can change that carrier's mass severalfold, and the other values change with the mass.", "Masses are in electron masses, at the polar phonons' energy from each band edge, and α is the Fröhlich coupling. The model leaves out short-range forces, which can trap a carrier whatever its α.", "The remaining notes are on the crystal's structure and ground state.", "The gap in r²SCAN+rVV10 is typically 20 to 30% too narrow, by our tests."], "structure": {"cell": {"a": 7.22, "b": 8.419, "c": 6.824}, "sites": [["Li", "4a", 0.0872, 0.1233, 0], ["In", "4a", 0.0802, 0.6257, 0.0019], ["Se", "4a", 0.0811, 0.6307, 0.3823], ["Se", "4a", 0.0824, 0.121, 0.3722]], "relaxed_in": "r²SCAN+rVV10", "starting_structure": "a calculated one from the Materials Project"}, "values": {"electron_frohlich_coupling": 0.713, "electron_polaron_binding_meV": 21, "electron_polaron_mass_m_e": 0.29, "hole_frohlich_coupling": 1.44, "hole_polaron_binding_meV": 44, "hole_polaron_mass_m_e": 1.5, "mean_longitudinal_polar_phonon_meV": 30}, "ground_state": {"method": "r²SCAN+rVV10", "program": "dft", "energy_above_hull_meV_per_atom": 0, "magnetic_order": "none"}, "notes_on_the_results": {"notes": ["ε∞ is 5.31 and ε₀ is 8.08, and 1/ε∞ − 1/ε₀, as a mean over directions, is 0.0647. The longitudinal polar modes that screen most lie between 11 and 45 meV. One mean stands for them only roughly.", "Electrons, at Γ: the conductivity mass is 0.26, and α uses ⟨√m⟩² = 0.25. Summed over the polar modes, α is 0.71, and with a mean phonon of 30 meV the length √(ħ/2mω) is 22.5 Å. The polaron is bound by 21.5 meV, and its mass is 0.29.", "Holes, at Γ: the conductivity mass is 1.1, and α uses ⟨√m⟩² = 1.0, over 2 bands. Summed over the polar modes, α is 1.44, and with a mean phonon of 30 meV the length √(ħ/2mω) is 11.0 Å. The polaron is bound by 44.1 meV, and its mass is 1.5. With the band's anisotropy, the coupling adds to the polaron's mass, to first order, as α = 1.76 would in a round band. By direction and band, the masses run from about 0.31 to 2.0 or more, so one mass stands for them only roughly.", "Each band within 0.12 eV of an edge is calculated out to 0.4 Å⁻¹ from it, and interpolated smoothly between the calculated directions. The conductivity mass is from the carriers' mean squared speed in those bands, by Boltzmann's weights. Their kT is set to two fifths of the phonons' energy, so that a parabolic band's current would be carried at that energy.", "For the coupling and the range of masses, a band is taken as a parabola in each direction, which understates α and the polaron's mass where it flattens further out. Where it doesn't reach the phonons' energy, the parabola is fitted where it comes nearest to that, and is rough. In the coupling, a split-off band counts by its Boltzmann factor at 300 K, or is left out if it's over 0.04 eV away and flat in some direction. A polaron's mass is the conductivity mass times the factor that Feynman's whole solution gives for the ellipsoid that best fits its band."]}, "run_times": {"this_property": ["r²SCAN+rVV10 finite-difference Γ-point phonons with their ground state (16 atoms, 36 k-points): 8.9 min on 4 vCPUs (Intel Xeon 6975P-C).", "r²SCAN DFPT permittivity and Born charges with their ground state (16 atoms, 36 k-points, further k-points of its own for the field's response): 3.3 min on 4 vCPUs (Intel Xeon 6975P-C).", "r²SCAN+rVV10 single point with band energies (16 atoms, 24 k-points, bands at 56 k-points): 1.9 min on 4 vCPUs (Intel Xeon Platinum 8124M).", "Together these used 56 vCPU-minutes."]}}